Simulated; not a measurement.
{"formula": "Sr4Sn5Si2", "space_group": "P2/m", "property": "Mössbauer parameters", "of": {"nucleus": "119Sn"}, "method": {"name": "r²SCAN", "program": "dft", "known_error": "In our tests its isomer shifts missed 27 measured ones by 0.12 mm/s on average, and its splittings were typically a quarter off, and too large for tin(II)."}, "notes": ["The parameters are for atoms at rest. Velocities are for the γ ray of 23.87 keV. The splitting has the sign of eQVzz, for the excited level's tabulated quadrupole moment Q of −132 mb (Stone, IAEA, INDC(NDS)-0833, 2021). A site's number counts its element's sites in the structure's order.", "The isomer shift is against CaSnO₃ or SnO₂, from the density at the nucleus by a straight line that is fitted to the measured shifts of 27 sites. How well it ranks similar crystals hasn't been tested.", "Spin–orbit coupling is left out, which can move the gradients at and beside Sn. In our tests it moved some heavy elements' by next to nothing, and Bi's in Bi₂Se₃ by over half.", "Where the asymmetry is near 1, the signs and Vzz's axis say little."], "structure": {"cell": {"a": 7.726, "b": 4.857, "c": 8.806, "beta": 90.54}, "sites": [["Sr", "2m", 0.2507, 0, 0.6134], ["Sr", "2m", 0.2816, 0, 0.1364], ["Sn", "1b", 0, 0.5, 0], ["Sn", "2n", 0.0819, 0.5, 0.35], ["Sn", "2n", 0.3775, 0.5, 0.8695], ["Si", "2n", 0.4244, 0.5, 0.383]], "relaxed_in": "r²SCAN", "starting_structure": "a calculated one from the Alexandria database"}, "values": {"sites": {"Sn1": {"isomer_shift_mm_per_s": 2.62, "quadrupole_splitting_mm_per_s": -2.44, "Vzz_1e21_V_per_m2": 26.1, "asymmetry": 0.91, "Vzz_axis": "at 37° to its shortest bond (to Sn)"}, "Sn2": {"isomer_shift_mm_per_s": 2.2, "quadrupole_splitting_mm_per_s": 1.3, "Vzz_1e21_V_per_m2": -15.5, "asymmetry": 0.23, "Vzz_axis": "along b"}, "Sn3": {"isomer_shift_mm_per_s": 2.15, "quadrupole_splitting_mm_per_s": 1.54, "Vzz_1e21_V_per_m2": -18.2, "asymmetry": 0.32, "Vzz_axis": "along b"}}, "mean_isomer_shift_mm_per_s": 2.27}, "ground_state": {"method": "r²SCAN", "program": "dft", "energy_above_hull_meV_per_atom": 70, "magnetic_order": "none"}, "notes_on_the_results": {"notes": ["By Löwdin's projections, Sn1's valence shell holds 1.52 s and 2.58 p electrons, of which the p orbital along the axis of Vzz holds 0.63 electrons, and the two across it 0.97 each on average; Sn2's valence shell holds 1.38 s and 2.76 p electrons, of which the p orbital along the axis of Vzz holds 1.11 electrons, and the two across it 0.83 each on average; Sn3's valence shell holds 1.37 s and 2.79 p electrons, of which the p orbital along the axis of Vzz holds 1.14 electrons, and the two across it 0.83 each on average. These counts move charge from anions to cations, so they compare only between sites with like neighbours, and to about 0.03 electron. In our tests such counts followed large changes of a gradient, but not always those of about 10%. In a few test crystals an s electron was worth about +3.6 mm/s of shift, and a p electron −0.4."]}, "run_times": {"this_property": ["r²SCAN single point with electric field gradients, 2 runs (11 atoms): 16 s (280 k-points) and 22 s (540 k-points) on 16 vCPUs (AMD EPYC).", "r²SCAN single point (11 atoms, 280 k-points): 18 s on 16 vCPUs (AMD EPYC).", "Together these used 15 vCPU-minutes."]}}